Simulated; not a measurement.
{"formula": "Ho3PON4", "space_group": "I4/mcm", "property": "dielectric response", "method": {"name": "r²SCAN perturbation theory, at 0 K", "program": "our DFT code", "known_error": "In our tests against measurements, in r²SCAN, electronic permittivities of main-group and closed-shell compounds were typically 4% too high (65 crystals); in oxides with 4f in the core, three electronic ones were within 7%."}, "notes": ["The indices and the reflectance, at normal incidence, hold well below the gap and above the vibrations, and the polarisability is by Clausius and Mossotti's relation. A single permittivity is a mean over directions, and the single index and the reflectance follow from the mean electronic permittivity. The principal indices are listed lowest first, and the birefringence is their spread.", "Tensors have x along a and y in the plane of a and b, and a Born tensor is that of the atom at its site's listed position, with a row for each direction of the field. An element's sites are numbered in the structure's order.", "The listed frequencies are harmonic, at Γ and transverse, with each degenerate set given once, and a negative one is imaginary. Stability away from Γ wasn't calculated.", "The remaining notes are on the crystal's structure and ground state.", "Ho is calculated as trivalent, with its 4f electrons held in the core, so their moment and levels are left out. Its PAW file is pslibrary's, regenerated with an added f projector that was set by agreement with VASP.", "The gap in r²SCAN is usually too narrow, but the 4f levels that are left out, above all Pr's and Tb's, can really lie inside a wide gap, and make the real one narrower still."], "structure": {"cell": {"a": 6.302, "c": 10.531}, "sites": [["Ho", "4a", 0, 0, 0.25], ["Ho", "8h", 0.1747, 0.6747, 0], ["P", "4b", 0, 0.5, 0.25], ["O", "4c", 0, 0, 0], ["N", "16l", 0.142, 0.642, 0.3495]], "relaxed_in": "r²SCAN", "starting_structure": "a calculated one from the Open Quantum Materials Database"}, "values": {"static_permittivity": null, "electronic_permittivity": 6.25, "ionic_permittivity": null, "refractive_index": 2.5, "principal_refractive_indices": [2.495, 2.495, 2.513], "birefringence": 0.018, "reflectance_below_the_gap": 0.184, "electronic_polarisability_Å3_per_formula_unit": 15.9, "static_permittivity_tensor": null, "electronic_permittivity_tensor": [[6.22, 0, 0], [0, 6.22, 0], [0, 0, 6.31]], "born_charges_e": [{"site": "Ho1", "mean": 3.9, "tensor": [[4.01, 0, 0], [0, 4.01, 0], [0, 0, 3.67]]}, {"site": "Ho2", "mean": 3.91, "tensor": [[3.88, 0.58, 0], [0.58, 3.88, 0], [0, 0, 3.97]]}, {"site": "P", "mean": 3.79, "tensor": [[3.32, 0, 0], [0, 3.32, 0], [0, 0, 4.72]]}, {"site": "O", "mean": -2.8, "tensor": [[-2.94, 0.13, 0], [-0.13, -2.94, 0], [0, 0, -2.53]]}, {"site": "N", "mean": -3.18, "tensor": [[-3.04, -0.26, -0.48], [-0.26, -3.04, -0.48], [-0.49, -0.49, -3.45]]}], "infrared_active_frequencies_cm-1": [-37, 99, 175, 220, 259, 284, 303, 433, 485, 578, 615, 931, 952], "permittivity_that_each_adds": null, "other_optical_frequencies_cm-1": [59, 80, 115, 131, 136, 158, 179, 194, 205, 211, 266, 296, 346, 356, 397, 467, 497, 593, 596, 644, 871, 947, 950, 964], "highest_polar_longitudinal_frequency_cm-1": 1057}, "ground_state": {"method": "r²SCAN", "program": "our DFT code", "energy_above_hull_meV_per_atom": 0, "magnetic_order_without_4f_moments": "none"}, "notes_on_the_results": {"notes": ["The static permittivity is too unsure to count as a result. A vibration at Γ is imaginary, at 37i cm⁻¹, so in r²SCAN the crystal would distort, unless zero-point motion or heat holds it. The ions' response holds only at a minimum. Moving the atoms along the vibration at 37i cm⁻¹ would lower the space group to I4cm. From the electrons and the real vibrations alone, the static permittivity would be 28.1 in the plane of a and b and 19.5 along c, with a mean of 25.2. That leaves out a polar vibration that came out imaginary or at zero, so a real crystal's value may be far higher for a field along that vibration's dipole.", "The lowest optical vibration's kinetic energy is 68% Ho and 26% O, and the highest one's 76% N and 24% P.", "By site, the lowest vibration's kinetic energy is 59% Ho1 and 26% O.", "The structure's symmetry forbids piezoelectricity."]}, "run_times": {"this_property": ["Our DFT code, r²SCAN DFPT Γ-point phonons, permittivity and Born charges with their ground state (18 atoms, 75 k-points, 144-point k-mesh for the field's response in a reduced basis): 6.0 min on 16 vCPUs (AMD EPYC).", "Our DFT code, r²SCAN DFPT Γ-point phonons with their ground state (18 atoms, 288 k-points): 11 min on 16 vCPUs (AMD EPYC).", "Together these used 4.6 vCPU-hours."]}}